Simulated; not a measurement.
{"formula": "BaSnO3", "space_group": "Pm-3m", "property": "dielectric response", "method": {"name": "r²SCAN perturbation theory, at 0 K", "program": "dft", "known_error": "In our tests against measurements, in r²SCAN, electronic permittivities of main-group and closed-shell compounds were typically 4% too high (65 crystals), and static ones under 20 were 4% off (85, mostly measured at room temperature)."}, "notes": ["The indices and the reflectance, at normal incidence, hold well below the gap and above the vibrations, and the polarisability is by Clausius and Mossotti's relation.", "Tensors have x along a and y in the plane of a and b, and a Born tensor is that of the atom at its site's listed position, with a row for each direction of the field.", "The listed frequencies are harmonic, at Γ and transverse, with each degenerate set given once. Stability away from Γ wasn't calculated.", "The values leave out spin–orbit coupling.", "The remaining notes are on the crystal's structure and ground state.", "The gap of an oxide of Zn, Cd, In or tetravalent Sn in r²SCAN is often half the real one."], "values": {"static_permittivity": 18.3, "electronic_permittivity": 4.35, "ionic_permittivity": 14.0, "refractive_index": 2.09, "principal_refractive_indices": [2.085, 2.085, 2.085], "birefringence": 0.0, "reflectance_below_the_gap": 0.124, "electronic_polarisability_Å3_per_formula_unit": 8.88, "static_permittivity_tensor": [[18.3, 0, 0], [0, 18.3, 0], [0, 0, 18.3]], "electronic_permittivity_tensor": [[4.35, 0, 0], [0, 4.35, 0], [0, 0, 4.35]], "born_charges_e": [{"site": "Ba", "mean": 2.74}, {"site": "Sn", "mean": 4.44}, {"site": "O", "mean": -2.39, "tensor": [[-3.35, 0, 0], [0, -1.92, 0], [0, 0, -1.92]]}], "infrared_active_frequencies_cm-1": [132, 247, 615], "permittivity_that_each_adds": [4.86, 8.09, 1.02], "other_optical_frequencies_cm-1": [230], "highest_polar_longitudinal_frequency_cm-1": 710}, "measured": ["The measured electronic permittivity is about 4.3, for light of 0.75 eV, at room temperature, by spectroscopic ellipsometry, on a single crystal (Luo et al., arXiv:1204.4657, 2012).", "Measured: electronic permittivity 3.3 (cubic perovskite, single crystal).", "Measured: electronic permittivity 4.3 (cubic perovskite, single crystal, 300 K, spectroscopic ellipsometry).", "Measured: electronic permittivity 3.3 (single crystal, 298 K, flux-grown).", "Measured: highest zone-centre phonon 723 cm⁻¹ (cubic perovskite, single crystal, LO3 mode, flux-grown, far-IR spectroscopy).", "Measured: refractive index 2.07 (single crystal, at 800 nm, melt-grown, ellipsometry).", "Measured: refractive index 2.07.", "Measured: refractive index 2.09 (cubic perovskite, single crystal, at 600 nm).", "Measured: static permittivity 18 (298 K, at 2.5 MHz).", "Measured: static permittivity 18 (perovskite, 298 K).", "Measured: static permittivity 20 (perovskite, ceramic, 293 K, at 1 MHz)."], "structure": {"cell": {"a": 4.131}, "sites": [["Ba", "1a", 0, 0, 0], ["Sn", "1b", 0.5, 0.5, 0.5], ["O", "3c", 0, 0.5, 0.5]], "relaxed_in": "r²SCAN", "starting_structure": "a calculated one from the Open Quantum Materials Database"}, "ground_state": {"method": "r²SCAN", "program": "dft", "energy_above_hull_meV_per_atom": 0, "magnetic_order": "none"}, "notes_on_the_results": {"notes": ["Of the 14.0 that the ions add to the mean permittivity, 8.09 comes from the vibration at 247 cm⁻¹ (kinetic energy 74% O and 26% Sn) and 4.86 from that at 132 cm⁻¹ (55% Ba, 30% Sn and 15% O). The polar vibrations' mean frequency, weighted by what each adds and taken over inverse squares, is 183 cm⁻¹.", "The lowest optical vibration's kinetic energy is 55% Ba, 30% Sn and 15% O, and the highest one's 95% O.", "The structure's symmetry forbids piezoelectricity.", "The remaining notes are on the crystal's structure and ground state.", "The crystal's relaxation began in space group Imma with 10 atoms in the primitive cell, and ended within 0.03 Å of the higher symmetry of space group Pm-3m."]}, "run_times": {"this_property": ["r²SCAN DFPT Γ-point phonons, permittivity and Born charges with their ground state (5 atoms, 256 k-points, further k-points of its own for the field's response): 22 s on 4 vCPUs (AMD EPYC)."]}}